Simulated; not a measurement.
{"formula": "K2Ca2(SO4)3", "space_group": "P2_12_12_1", "property": "Bader charges", "method": {"name": "r²SCAN, with Bader's analysis of the density", "program": "our DFT code", "known_error": "In our tests on over 100 crystals, our DFT code's and VASP's mean charges of an element differed by 0.01 e in the median, and by about 0.3 e at most, in perchlorates, where our DFT code's match a calculation with all the electrons."}, "notes": ["A Bader charge is not an oxidation state: in a salt it's usually smaller, and in an alloy it also counts how the atoms share the space.", "Our own script averages the atoms' charges, and gives any maximum of the density on a bond between two like atoms of a non-metal or metalloid to those atoms.", "The remaining notes are on the crystal's structure and ground state.", "The gap in r²SCAN is typically 20 to 30% too narrow, by our tests."], "values": {"mean_charges_e": {"K": 0.9, "Ca": 1.69, "S": 4.09, "O": -1.45}, "mean_basin_volumes_Å3": {"K": 19.9, "Ca": 12.1, "S": 3.5, "O": 16.5}}, "structure": {"cell": {"a": 10.099, "b": 10.324, "c": 10.506}, "sites": [["K", "4a", 0.0622, 0.0234, 0.0635], ["K", "4a", 0.1891, 0.3306, 0.6873], ["Ca", "4a", 0.0737, 0.8982, 0.4061], ["Ca", "4a", 0.1785, 0.6974, 0.8393], ["S", "4a", 0.0195, 0.2044, 0.3705], ["S", "4a", 0.1302, 0.0016, 0.7168], ["S", "4a", 0.2445, 0.6073, 0.5036], ["O", "4a", 0.0259, 0.0949, 0.6833], ["O", "4a", 0.0297, 0.5806, 0.1832], ["O", "4a", 0.0412, 0.3007, 0.2679], ["O", "4a", 0.079, 0.9065, 0.8107], ["O", "4a", 0.0791, 0.7559, 0.0388], ["O", "4a", 0.1189, 0.3455, 0.9844], ["O", "4a", 0.1484, 0.1803, 0.434], ["O", "4a", 0.1529, 0.6904, 0.43], ["O", "4a", 0.1765, 0.9302, 0.6028], ["O", "4a", 0.2068, 0.6067, 0.639], ["O", "4a", 0.2311, 0.4729, 0.4545], ["O", "4a", 0.2441, 0.0729, 0.7721]], "relaxed_in": "r²SCAN", "starting_structure": "a calculated one from the Materials Project"}, "ground_state": {"method": "r²SCAN", "program": "our DFT code", "energy_above_hull_meV_per_atom": 6, "magnetic_order": "none"}, "run_times": {"this_property": ["Our DFT code, r²SCAN single point with Bader charges (76 atoms, 36 k-points): 1.7 min on 16 vCPUs (Intel Xeon)."]}}